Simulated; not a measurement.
{"formula": "Gd3GaO6", "space_group": "Cmc2_1", "property": "Bader charges", "method": {"name": "r²SCAN, with Bader's analysis of the density", "program": "our DFT code", "known_error": "In our tests on over 100 crystals, our DFT code's and VASP's mean charges of an element differed by 0.01 e in the median, and by about 0.3 e at most, in perchlorates, where our DFT code's match a calculation with all the electrons."}, "notes": ["A Bader charge is not an oxidation state: in a salt it's usually smaller, and in an alloy it also counts how the atoms share the space.", "Our own script averages the atoms' charges, and gives any maximum of the density on a bond between two like atoms of a non-metal or metalloid to those atoms.", "The remaining notes are on the crystal's structure and ground state.", "The gap in r²SCAN is typically 20 to 30% too narrow, by our tests.", "r²SCAN can choose the wrong magnetic order, or give one to a crystal that really has none."], "caution": "The crystal's structure or ground state is in some doubt; see the notes after the results.", "structure": {"cell": {"a": 8.984, "b": 11.264, "c": 5.477}, "sites": [["Gd", "4a", 0, 0.1032, 0], ["Gd", "8b", 0.193, 0.3944, 0.0452], ["Ga", "4a", 0, 0.3074, 0.5777], ["O", "4a", 0, 0.2846, 0.2456], ["O", "4a", 0, 0.4594, 0.7142], ["O", "8b", 0.1563, 0.2375, 0.7508], ["O", "8b", 0.16, 0.0152, 0.2741]], "relaxed_in": "r²SCAN", "starting_structure": "a measured one from the Crystallography Open Database"}, "values": {"mean_charges_e": {"Gd": 2.15, "Ga": 1.85, "O": -1.38}, "mean_basin_volumes_Å3": {"Gd": 14.5, "Ga": 9.4, "O": 14.3}}, "ground_state": {"method": "r²SCAN", "program": "our DFT code", "energy_above_hull_meV_per_atom": 0, "magnetic_order": "antiferromagnetic", "kind_of_order_is_decided_in_this_method": false}, "notes_on_the_results": {"notes": ["The remaining notes are on the crystal's structure and ground state.", "The magnetic order is undecided, since the lowest states are too close to rank with confidence."]}, "run_times": {"this_property": ["Our DFT code, r²SCAN single point with Bader charges (20 atoms, 175 k-points, spin-polarised): 59 s on 16 vCPUs (AMD EPYC)."]}}